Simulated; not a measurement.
{"formula": "CaYCo", "space_group": "Cmcm", "property": "magnetic ground state among collinear orders", "method": {"name": "r²SCAN", "program": "dft", "known_error": "On metals of V to Ni other than oxides and halides in our tests, it told rightly whether a magnet has a net moment or is an antiferromagnet in 82 of 96, made strong magnets' net moments 14% too large on average, and gave moments to 13 of 22 that have no magnetic order. Its competing phases and elements may have used any of our builds. Put on one zero, their energies agreed within 0.13 meV per atom in nine of ten, but about one magnetic run in fifty ended in another state."}, "notes": ["The moments are spins alone, and a site's is that within a sphere whose radius is about 0.4 of its atom's shortest bond.", "r²SCAN puts the magnetic metals Cr, Fe and Co too low in energy beside many of their compounds, so one that has been made can seem unstable, most of all where that element is among its competing phases.", "Plain r²SCAN's moments in the antiferromagnetic metals that we tested were about right where the measured ones are large, but 1 to 2 μB too high where those are about 2 μB or less. Plain r²SCAN also gives moments, small or large, to many metals that have no magnetic order."], "caution": "Some of these results are doubtful; see the notes after them.", "structure": {"cell": {"a": 4.004, "b": 21.781, "c": 3.906}, "sites": [["Ca", "4c", 0, 0.187, 0.25], ["Y", "4c", 0, 0.4313, 0.25], ["Co", "4c", 0, 0.0252, 0.25]], "relaxed_in": "r²SCAN", "starting_structure": "a calculated one from the Alexandria database"}, "values": {"magnetic_order": "antiferromagnetic", "kind_of_order_is_decided_in_this_method": true, "net_moment_μB_per_formula_unit": 0.0, "site_moments_μB": {"Co": [1.52, -1.52]}, "list_of_orders": [{"order": "the ground state's order (spins opposed in none of the Co–Co pairs at 2.24 Å, all at 3.99 Å and half at 10.22 Å)", "energy_meV_per_magnetic_atom": -24}, {"order": "spins opposed in none of the Co–Co pairs at 2.24 Å, none at 3.99 Å and all at 10.22 Å", "energy_meV_per_magnetic_atom": -3.5}, {"order": "parallel spins", "energy_meV_per_magnetic_atom": 0}, {"order": "spins opposed in half of the Co–Co pairs at 2.24 Å, none at 3.99 Å and half at 10.22 Å (1.2 μB on Co)", "energy_meV_per_magnetic_atom": 158}, {"order": "spins opposed in all of the Co–Co pairs at 2.24 Å, none at 3.99 Å and none at 10.22 Å (1.0 μB on Co)", "energy_meV_per_magnetic_atom": 187}]}, "ground_state": {"method": "r²SCAN", "program": "dft", "energy_above_hull_meV_per_atom": 39}, "notes_on_the_results": {"notes": ["By their coarse meshes of k-points, the list's energies can be several meV off.", "Spins are parallel out to 3.91 Å, and opposed in all of the Co–Co pairs at 4.00 Å and in all at 4.59 Å. The spins form alternating (110) layers, 3.9 Å apart.", "This is the lowest state found from nine collinear starts. The list's distances and energies, per Co, are from rougher runs with fewer k-points, on the structure relaxed from parallel spins. With the two compared states relaxed and with the full k-points, this state lies 30 meV per Co below parallel spins. The list leaves out further states, from +174 up."]}}